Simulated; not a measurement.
{"material": "amorphous P₂Zn₂O₇ on 4H-SiC", "family": "amorphous insulators on GaN and silicon carbide", "design": {"channel": "4H-SiC", "host": "P", "guest": "Zn", "share": 0.5, "nitrogen": 0}, "what": "one cell of amorphous P₂Zn₂O₇", "formula": "Zn22O77P22", "method": "Quenched from the melt with the learned potential PET-MAD, which also gave the vibrations, and relaxed with its cell in r²SCAN (our DFT code). The gap with vibrations is from one snapshot, so its difference from the gap at rest is noisy. A gap is at Γ. It passes over one filled level for every 20 anions, and up to as many empty ones that are spread over fewer than ten atoms. The optical permittivity is from r²SCAN in VASP.", "check_against_measurements": {"summary": "Barriers for holes were compared with 18 photoemission values from three groups, mostly of simple oxides on GaN. A change of insulator within one group's values was 0.63 eV off, against 1.03 eV for predicting no change, but among the metal oxides alone it was hardly better than predicting no change. Barriers for electrons failed the same check (1.6 eV off, no better than no change), and oxynitrides, the interface's own dipole and the other properties are unchecked.", "properties": {"barrier for holes": {"bar": "missed, with an error in a change of 0.63 eV, where 0.5 was allowed and predicting no change gives 1.03", "least_change_taken_as_resolved": "0.65 eV"}}, "failed": {"barrier for electrons": "an error in a change of 1.63 eV, against a bar of 0.50 and 1.60 for predicting no change"}}, "known_limit": "Against 12 measured cases on GaN and SiC, ten of this method's conduction edges were within about 0.8 eV, as often high as low. MgO's was about 3 eV too low, and that of an oxide of Al and Ti 1.5 eV too high. So a change in the barrier for electrons between insulators was no better than predicting none.", "caveats": ["By our own rule, a cell is partly crystallised if its cations' strongest Bragg peak is over half a perfect crystal's. Glassy ones have 0.15 to 0.4 of it, and some lie between.", "The hybrid's gaps of these glasses can miss those of real films by about 2 eV either way. Silica's is 9.9 eV against a measured 8.9 (Afanas'ev and Stesmans, 2000), and MgO's barriers on GaN are 2.3 eV for holes and 0.1 for electrons, against a measured 1.2 and 2.8 (Supardan and colleagues, 2019)."], "quench_ps": 15.6, "partly_crystallised": false, "density_g_cm3": 3.31, "optical_permittivity_zz": 2.522, "gap_ev": {"r2scan": 4.054, "hse06": 5.375, "dielectric_dependent_pbe0": 7.71, "dielectric_dependent_pbe0_with_vibrations": 7.537}, "cations": {"P": {"anions_around": 4.0, "median_bond_angstrom": 1.538}, "Zn": {"anions_around": 4.136, "median_bond_angstrom": 1.96}}, "largest_force_left_ev_angstrom": 0.04, "structure_from_learned_potential": {"lattice_angstrom": [[11.982, 0.0, 0.0], [0.0, 11.982, 0.0], [0.0, 0.0, 11.982]], "sites_fractional": [["O", 0.3453, 0.2588, 0.1766], ["O", 0.0874, 0.5234, 0.5003], ["O", 0.0341, 0.1599, 0.6713], ["O", 0.977, 0.3308, 0.9436], ["P", 0.6574, 0.0696, 0.2438], ["O", 0.1685, 0.2631, 0.8548], ["P", 0.2176, 0.6496, 0.8665], ["O", 0.6039, 0.1385, 0.6035], ["P", 0.2628, 0.2792, 0.08], ["O", 0.146, 0.7208, 0.4351], ["O", 0.6156, 0.5612, 0.3273], ["O", 0.9642, 0.0542, 0.1027], ["Zn", 0.9102, 0.7454, 0.7342], ["O", 0.1823, 0.8965, 0.6933], ["P", 0.9293, 0.9884, 0.998], ["O", 0.5352, 0.7671, 0.8355], ["P", 0.8651, 0.3682, 0.9923], ["P", 0.0664, 0.8634, 0.6438], ["P", 0.4867, 0.8854, 0.8478], ["P", 0.4285, 0.8585, 0.4585], ["Zn", 0.8407, 0.4079, 0.2568], ["O", 0.5931, 0.2652, 0.8307], ["Zn", 0.831, 0.4198, 0.6606], ["Zn", 0.0029, 0.7389, 0.9779], ["O", 0.2137, 0.6677, 0.1906], ["P", 0.2827, 0.9566, 0.2928], ["Zn", 0.191, 0.5443, 0.0592], ["O", 0.0348, 0.7875, 0.2369], ["P", 0.0672, 0.6248, 0.4317], ["O", 0.1997, 0.0698, 0.9043], ["O", 0.3412, 0.0695, 0.3163], ["Zn", 0.053, 0.1804, 0.9832], ["O", 0.694, 0.735, 0.234], ["O", 0.0509, 0.7368, 0.6518], ["O", 0.5578, 0.1501, 0.2569], ["O", 0.1703, 0.3144, 0.6239], ["Zn", 0.4838, 0.105, 0.4065], ["P", 0.7984, 0.5796, 0.8897], ["O", 0.5332, 0.9638, 0.7575], ["O", 0.8262, 0.5132, 0.5275], ["O", 0.4882, 0.7235, 0.1076], ["O", 0.881, 0.6816, 0.8806], ["Zn", 0.2859, 0.2229, 0.3242], ["Zn", 0.4916, 0.2113, 0.7224], ["O", 0.661, 0.0212, 0.3705], ["O", 0.4549, 0.3329, 0.6239], ["O", 0.8135, 0.9376, 0.9961], ["O", 0.355, 0.4457, 0.4741], ["O", 0.1631, 0.3007, 0.3869], ["O", 0.7294, 0.9234, 0.5378], ["O", 0.3098, 0.8849, 0.4043], ["P", 0.0499, 0.2766, 0.6301], ["Zn", 0.5546, 0.818, 0.2156], ["O", 0.768, 0.3219, 0.9186], ["O", 0.8652, 0.9695, 0.3754], ["O", 0.6784, 0.1431, 0.9829], ["O", 0.7882, 0.1226, 0.5004], ["O", 0.347, 0.1622, 0.7786], ["O", 0.3574, 0.8759, 0.8327], ["O", 0.8516, 0.3394, 0.1117], ["Zn", 0.6603, 0.9872, 0.0029], ["Zn", 0.2059, 0.4191, 0.5081], ["O", 0.0579, 0.5875, 0.3019], ["O", 0.7486, 0.2925, 0.6143], ["Zn", 0.086, 0.4017, 0.8305], ["O", 0.6993, 0.3645, 0.3177], ["P", 0.2617, 0.1764, 0.868], ["O", 0.7914, 0.5222, 0.779], ["O", 0.293, 0.6451, 0.9728], ["O", 0.4095, 0.7864, 0.5596], ["O", 0.7651, 0.1256, 0.2178], ["O", 0.1584, 0.9705, 0.2947], ["O", 0.1536, 0.2201, 0.1023], ["O", 0.7457, 0.6819, 0.4269], ["O", 0.1418, 0.7543, 0.8838], ["O", 0.8105, 0.7064, 0.6176], ["P", 0.8317, 0.6374, 0.5163], ["Zn", 0.5114, 0.2796, 0.1606], ["P", 0.595, 0.4304, 0.3352], ["Zn", 0.9299, 0.063, 0.7444], ["O", 0.2516, 0.4021, 0.0562], ["O", 0.0152, 0.1591, 0.3434], ["O", 0.8648, 0.4996, 0.9754], ["P", 0.7695, 0.0016, 0.4488], ["Zn", 0.1926, 0.9156, 0.8611], ["O", 0.4992, 0.4058, 0.2595], ["P", 0.4411, 0.3582, 0.5032], ["O", 0.3277, 0.2214, 0.9778], ["O", 0.2787, 0.6518, 0.7572], ["P", 0.723, 0.637, 0.3031], ["O", 0.5032, 0.8108, 0.3702], ["O", 0.7791, 0.1029, 0.7103], ["O", 0.3327, 0.8976, 0.1929], ["P", 0.0353, 0.276, 0.3819], ["Zn", 0.9177, 0.0746, 0.2523], ["O", 0.6268, 0.9685, 0.1723], ["P", 0.0858, 0.6777, 0.207], ["O", 0.978, 0.3678, 0.3205], ["O", 0.9454, 0.6722, 0.4559], ["Zn", 0.317, 0.7929, 0.6882], ["O", 0.1392, 0.5451, 0.8804], ["O", 0.9725, 0.9076, 0.7262], ["O", 0.5894, 0.3261, 0.0329], ["O", 0.6921, 0.6095, 0.9473], ["Zn", 0.3358, 0.7498, 0.1155], ["O", 0.9468, 0.0811, 0.9062], ["O", 0.4732, 0.9744, 0.5005], ["O", 0.4167, 0.2506, 0.4327], ["P", 0.7294, 0.1696, 0.6159], ["O", 0.9937, 0.2874, 0.5095], ["Zn", 0.0735, 0.8659, 0.3836], ["P", 0.6474, 0.2575, 0.9431], ["O", 0.0484, 0.9168, 0.5309], ["O", 0.017, 0.8968, 0.9761], ["O", 0.558, 0.4091, 0.4609], ["Zn", 0.5951, 0.9638, 0.6175], ["O", 0.9851, 0.3656, 0.7014], ["O", 0.0395, 0.6284, 0.0958], ["O", 0.8181, 0.5678, 0.2621], ["O", 0.5162, 0.9337, 0.9626], ["Zn", 0.5603, 0.6945, 0.9747]]}, "structure_after_r2scan": {"lattice_angstrom": [[11.599, -0.066, 0.317], [-0.066, 12.071, -0.273], [0.317, -0.273, 12.024]], "sites_fractional": [["O", 0.3509, 0.2319, 0.1758], ["O", 0.0779, 0.5349, 0.4886], ["O", 0.0218, 0.1672, 0.6572], ["O", 0.9835, 0.3359, 0.9408], ["P", 0.6693, 0.0578, 0.2457], ["O", 0.1701, 0.2421, 0.8552], ["P", 0.2394, 0.627, 0.855], ["O", 0.5968, 0.1341, 0.5883], ["P", 0.2774, 0.2769, 0.0843], ["O", 0.1395, 0.7306, 0.4322], ["O", 0.6053, 0.5568, 0.3072], ["O", 0.9858, 0.0501, 0.0909], ["Zn", 0.8767, 0.7491, 0.7398], ["O", 0.1696, 0.8863, 0.7078], ["P", 0.9434, 0.9847, 0.9869], ["O", 0.5461, 0.7571, 0.8275], ["P", 0.8644, 0.3734, 0.9854], ["P", 0.0515, 0.8587, 0.656], ["P", 0.4956, 0.8741, 0.8394], ["P", 0.4188, 0.8588, 0.451], ["Zn", 0.8475, 0.4106, 0.2536], ["O", 0.5912, 0.2579, 0.8353], ["Zn", 0.8052, 0.4261, 0.6622], ["Zn", 0.004, 0.7287, 0.9675], ["O", 0.2098, 0.6679, 0.1597], ["P", 0.2716, 0.9817, 0.3176], ["Zn", 0.2602, 0.5444, 0.0547], ["O", 0.0481, 0.7983, 0.2368], ["P", 0.0594, 0.6343, 0.4236], ["O", 0.2188, 0.0578, 0.9147], ["O", 0.3347, 0.0894, 0.3522], ["Zn", 0.0525, 0.1885, 0.9839], ["O", 0.6997, 0.7349, 0.2409], ["O", 0.0302, 0.7336, 0.6599], ["O", 0.5704, 0.1402, 0.2787], ["O", 0.1494, 0.3397, 0.6428], ["Zn", 0.4863, 0.1152, 0.4338], ["P", 0.7786, 0.5806, 0.8956], ["O", 0.5535, 0.9485, 0.7526], ["O", 0.8181, 0.516, 0.5306], ["O", 0.4725, 0.7271, 0.1073], ["O", 0.8641, 0.6829, 0.8839], ["Zn", 0.3021, 0.2461, 0.3343], ["Zn", 0.4951, 0.2203, 0.7193], ["O", 0.6809, 0.9945, 0.3596], ["O", 0.4728, 0.3529, 0.6405], ["O", 0.8239, 0.9335, 0.9948], ["O", 0.354, 0.4593, 0.5088], ["O", 0.1682, 0.3194, 0.396], ["O", 0.7481, 0.9206, 0.5303], ["O", 0.2964, 0.9014, 0.4169], ["P", 0.0275, 0.2874, 0.6324], ["Zn", 0.5657, 0.8137, 0.2029], ["O", 0.7707, 0.3179, 0.9123], ["O", 0.8947, 0.967, 0.3691], ["O", 0.6926, 0.1325, 0.9642], ["O", 0.7924, 0.1202, 0.4853], ["O", 0.356, 0.1506, 0.7723], ["O", 0.3633, 0.8648, 0.8215], ["O", 0.8425, 0.3502, 0.1046], ["Zn", 0.6641, 0.9814, 0.9952], ["Zn", 0.1956, 0.4401, 0.5245], ["O", 0.0557, 0.5979, 0.2931], ["O", 0.7389, 0.2927, 0.5987], ["Zn", 0.1042, 0.386, 0.819], ["O", 0.6969, 0.3648, 0.3118], ["P", 0.2711, 0.1636, 0.87], ["O", 0.7606, 0.5284, 0.7824], ["O", 0.3426, 0.6176, 0.9332], ["O", 0.3986, 0.7843, 0.5468], ["O", 0.7813, 0.1125, 0.215], ["O", 0.1434, 0.9934, 0.321], ["O", 0.1541, 0.2379, 0.0994], ["O", 0.723, 0.6704, 0.4322], ["O", 0.1658, 0.7285, 0.8997], ["O", 0.7846, 0.7108, 0.6189], ["P", 0.8148, 0.6383, 0.5182], ["Zn", 0.5235, 0.2569, 0.1748], ["P", 0.589, 0.4295, 0.3348], ["Zn", 0.9222, 0.067, 0.7407], ["O", 0.2928, 0.4011, 0.0842], ["O", 0.0182, 0.1764, 0.3407], ["O", 0.8585, 0.5008, 0.9631], ["P", 0.7868, 0.9946, 0.4391], ["Zn", 0.1942, 0.9023, 0.8722], ["O", 0.487, 0.3882, 0.2731], ["P", 0.4456, 0.3749, 0.5238], ["O", 0.3383, 0.224, 0.9718], ["O", 0.2774, 0.6365, 0.734], ["P", 0.7186, 0.6343, 0.303], ["O", 0.4797, 0.8065, 0.3494], ["O", 0.7725, 0.1103, 0.6952], ["O", 0.3247, 0.9304, 0.2095], ["P", 0.0378, 0.2922, 0.3833], ["Zn", 0.9457, 0.0722, 0.2449], ["O", 0.6277, 0.9663, 0.1647], ["P", 0.0767, 0.6829, 0.1948], ["O", 0.9831, 0.3809, 0.3226], ["O", 0.9309, 0.6785, 0.453], ["Zn", 0.3073, 0.7844, 0.682], ["O", 0.165, 0.5218, 0.8808], ["O", 0.9482, 0.9071, 0.7347], ["O", 0.5916, 0.3049, 0.0414], ["O", 0.6722, 0.6061, 0.967], ["Zn", 0.3307, 0.7814, 0.1574], ["O", 0.9573, 0.0775, 0.8997], ["O", 0.4817, 0.9667, 0.4941], ["O", 0.4191, 0.2648, 0.456], ["P", 0.7263, 0.1702, 0.6007], ["O", 0.9861, 0.3041, 0.5105], ["Zn", 0.0558, 0.8735, 0.3919], ["P", 0.6519, 0.246, 0.9406], ["O", 0.0443, 0.9142, 0.5469], ["O", 0.031, 0.8898, 0.9567], ["O", 0.5597, 0.4291, 0.4651], ["Zn", 0.6, 0.9541, 0.6064], ["O", 0.9514, 0.3637, 0.7108], ["O", 0.0113, 0.6397, 0.0963], ["O", 0.8218, 0.5685, 0.2648], ["O", 0.5167, 0.9272, 0.9551], ["Zn", 0.5195, 0.6786, 0.9608]]}, "run_times": ["r²SCAN and HSE06 on the channel's crystal in our DFT code (8 atoms): 8 s on 16 vCPUs (Intel Xeon).", "melt, quench and vibrations of the glass with PET-MAD, 6 runs (121 atoms): 2,062 to 3,114 s each on 4 vCPUs (AMD EPYC).", "r²SCAN relaxation of the glass in our DFT code, 6 runs (121 atoms): 176 to 872 s each on 16 vCPUs (AMD EPYC, Intel Xeon).", "levels of the glass in our DFT code, once with HSE06 and twice with dielectric-dependent PBE0, 6 runs (121 atoms): 403 to 931 s each on 16 vCPUs (AMD EPYC, Intel Xeon).", "melt and quench of the insulator on the channel with PET-MAD, 10 runs (290 atoms): 1,083 to 2,043 s each on 16 vCPUs (AMD EPYC, Intel Xeon).", "r²SCAN relaxation of the stack in our DFT code, 10 runs (386 atoms): 323 to 937 s each on 16 vCPUs (Intel Xeon)."]}